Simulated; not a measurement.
{"material": "amorphous Al₆₀Y₄₀ oxide", "nominal_atomic_percent": {"Al": 24.0, "O": 60.0, "Y": 16.0}, "how_its_cells_were_made": "The learned potential PET-MAD-S 1.6 cooled 6 melts of about 100 atoms (starting temperature 3200 to 4100 K) at 70 to 89 K/ps, with its pressure corrected to DFT's, to 45% of their starting temperature, and then to 300 K in a few ps. VASP, in r²SCAN+rVV10 without spin, then relaxed each glass's atoms and volume at 0 K. Springs kept the hot anions from pairing. So fast a quench leaves more disorder than a real glass has, and the composition may really crystallise or unmix.", "cell": "Number 1 of 6. One cell's values scatter about the glass's.", "atoms_in_the_cell": {"Al": 24, "O": 60, "Y": 16}, "structure": {"method": "A learned potential's quench, last relaxed in r²SCAN+rVV10 by our DFT code.", "cubic_cell_side_angstrom": 10.756, "positions_angstrom": {"Al": [[6.95, 5.08, 1.06], [0.8, 2.45, 10.49], [10.3, 1.27, 3.12], [6.29, 0.98, 10.19], [9.5, 5.03, 10.06], [1.69, 10.15, 0.37], [9.52, 0.45, 10.1], [7.26, 0.74, 4.32], [9.89, 9.61, 1.66], [4.63, 2.74, 4.46], [10.49, 9.32, 4.82], [9.41, 6.53, 2.03], [1.79, 7.48, 6.42], [2.5, 1.74, 2.27], [0.61, 5.1, 7.27], [4.04, 5.88, 4.3], [6.5, 4.13, 9.06], [9.31, 7.55, 7.91], [5.73, 2.81, 2.08], [7.87, 5.09, 6.47], [2.11, 2.67, 7.56], [9.85, 6.47, 5.1], [7.07, 9.55, 6.85], [8.9, 2.39, 1.03]], "O": [[4.4, 0.82, 9.36], [5.11, 7.18, 3.74], [3.48, 6.77, 5.77], [8.02, 1.29, 10.55], [4.16, 1.35, 5.35], [0.07, 10.68, 5.91], [9.2, 6.88, 9.55], [8.38, 3.48, 6.06], [4.63, 4.38, 4.96], [8.06, 8.79, 8.07], [1.9, 2.89, 9.27], [0.73, 3.39, 6.75], [1.9, 2.9, 1.08], [2.02, 9.17, 9.71], [2.27, 0.97, 7.24], [0.03, 5.03, 8.91], [9.46, 9.56, 10.63], [9.98, 3.19, 10.6], [5.33, 4.46, 1.52], [0.67, 0.67, 10.31], [1.33, 1.4, 3.52], [2.2, 5.98, 0.5], [6.66, 10.15, 3.36], [8.8, 8.17, 1.93], [8.88, 1.51, 4.21], [7.49, 3.19, 1.72], [3.77, 3.28, 7.59], [5.42, 1.58, 0.89], [6.52, 6.77, 0.6], [9.28, 8.13, 5.04], [3.6, 9.71, 3.75], [7.98, 5.62, 2.37], [6.11, 9.94, 10.5], [7.39, 0.42, 6.1], [9.76, 0.82, 1.45], [5.4, 9.92, 7.35], [6.53, 5.03, 7.55], [3.97, 2.49, 2.84], [4.52, 7.21, 9.05], [0.69, 6.12, 5.8], [10.19, 10.17, 3.34], [6.32, 2.31, 3.85], [10.3, 5.76, 0.75], [2.05, 6.15, 7.87], [6.3, 2.39, 8.94], [10.07, 3.08, 2.56], [0.85, 9.02, 1.42], [10.42, 6.11, 3.39], [0.22, 8.11, 7.68], [9.74, 0.68, 8.37], [6.65, 8.33, 5.71], [7.75, 4.61, 10.22], [3.86, 8.47, 1.1], [4.91, 4.63, 9.66], [2.86, 0.35, 1.27], [9.25, 6.07, 6.95], [2.72, 9.06, 6.9], [1.32, 8.54, 4.79], [2.71, 5.89, 3.17], [8.07, 5.77, 4.84]], "Y": [[9.47, 1.68, 6.5], [5.02, 1.39, 7.34], [8.34, 3.79, 3.76], [4.2, 5.52, 7.62], [7.66, 8.31, 10.37], [1.13, 4.83, 2.09], [4.92, 10.19, 1.88], [4.38, 6.39, 0.37], [3.88, 2.79, 10.17], [2.39, 8.07, 2.78], [0.87, 10.21, 8.06], [4.56, 8.68, 5.49], [0.98, 6.95, 9.77], [2.26, 0.12, 5.18], [4.18, 9.3, 9.11], [7.26, 7.71, 3.75]]}}, "density": {"method": "The volume that VASP's r²SCAN+rVV10 gave after the learned potential's quench.", "known_error": "It was 4% from the measured density (root mean square) in 45 oxide glasses and dense films.", "g_per_cm3": 4.04}, "thermal_conductivity": {"method": "Calculated by the harmonic theory of Allen and Feldman, in r²SCAN+rVV10 without spin, by our plane-wave PAW DFT code. That relaxed the cell's atoms again at its volume, to 0.003 eV/Å, and found its force constants by perturbation theory, at 500 eV and Γ. They were interpolated to 4×4×4 wavevectors, with the long-ranged forces of the Born charges. A mode's diffusivity sums its couplings to the others by the heat flux, and we gave that sum's delta function a Gaussian's standard deviation of 1.3 meV, which is four spacings of the lower half of the modes. The modes have Bose–Einstein statistics, and the structure is frozen at every temperature. Anharmonicity, the long free paths of sound waves, any electrons' heat and a film's interfaces are left out.", "known_error": "It usually reads low, and it failed its check on films. For about 55 bulk oxide glasses at room temperature, it gave a median 0.8 of the measured value, and 0.65 to 1.1 for eight in ten. About a quarter of those were measured as diffusivities, which we multiplied by our own heat capacities. For 19 oxide and nitride films the median was 0.8 too, but that range was 0.5 to 1.6, and it predicted the changes between one laboratory's films no better than assuming none. In–Zn and In–Ga–Zn oxides read 0.45 to 0.75, and no oxide of Hf or Zr could be checked. Other temperatures are nearly unchecked, and the cold values can be much lower still, as Si₃N₄'s was at 100 K.", "cautions": ["Some of these results are doubtful; see the notes after them."], "at_300_k_w_per_m_k": 1.03, "along_x_y_and_z_at_300_k_w_per_m_k": [0.959, 1.07, 1.05], "by_temperature_w_per_m_k": {"100 K": 0.474, "150 K": 0.683, "200 K": 0.836, "250 K": 0.946, "300 K": 1.03, "400 K": 1.13, "500 K": 1.18, "600 K": 1.22}, "notes_on_the_results": {"cautions": ["In this cell, some interpolated modes away from Γ are imaginary, and are left out."]}}, "dielectric_response": {"method": "Perturbation theory in r²SCAN+rVV10 by our DFT code, on a shifted 2×2×2 mesh, with the ions' part from the harmonic modes at Γ. One soft mode can dominate that part in a cell.", "known_error": "These weren't themselves checked against measurements. In 356 oxide cells both constants were a median 2% above those of a method in VASP, whose static constant erred by about 25% against measured oxides. That one was 1.6 to 1.8 times too high for five of nine films with much La or Zr, and only 0.4 to 0.6 of the four highest measured constants, those of Nb₂O₅, SrTa₂O₆, LaLuO₃ and a bismuth borate.", "electronic_dielectric_constant": 3.25, "static_dielectric_constant": 14.7, "mean_born_charges_e": {"Al": 2.72, "O": -2.05, "Y": 3.61}}, "run_times": ["r²SCAN+rVV10 relaxation, perturbation theory with a field and Allen–Feldman sums in our DFT code (100 atoms): 441 s on 16 vCPUs (AMD EPYC)."]}